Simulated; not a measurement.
{"formula": "Pr4N2Te3", "space_group": "Pnma", "property": "surface energy and band edges", "of": {"face": "(0 0 1)", "termination": "Te, with Pr at 1.29 Å beneath it as cut"}, "method": {"name": "r²SCAN+rVV10 on a slab, with HSE06 for the band edges that are marked so", "program": "our DFT code", "known_error": "In our tests on ten faces, ionisation energies were on average 0.4 eV off in HSE06 and 0.8 in r²SCAN, and up to 1.1 and 1.7 too low (MgO), and seven faces' affinities 0.3 and 0.4 eV off on average, and up to 0.9 and 1.2; the surface energy is untested."}, "notes": ["The cut isn't flat, but goes round some atoms.", "The cut breaks 16.0 Pr–Te (3.21 to 3.37 Å) bonds per nm², for the two new faces together.", "The band edges leave out the 4f levels of Pr, which may really lie in the gap and set the ionisation energy or the affinity.", "The slab is bare and stoichiometric. A learned potential (PET-OMat) chose its cut and starting positions, from which r²SCAN+rVV10 relaxed it, with its middle held. A reconstruction may have been missed.", "The values leave out spin–orbit coupling.", "The remaining notes are on the crystal's structure and ground state.", "Pr is calculated as trivalent, with its 4f electrons held in the core, so their moment and levels are left out. Its PAW file is pslibrary's, regenerated with an added f projector that was set by agreement with VASP.", "Without spin–orbit coupling, a narrow gap in r²SCAN+rVV10 of a compound of Sb, Te, Hg or Tl can be too wide as well as too narrow.", "The ground state's values with spin–orbit coupling are our DFT code's without it, plus the changes that VASP finds in r²SCAN, since our DFT code can't add it with our PAW files that hold 4f electrons in the core."], "caution": "Some of these results are doubtful; see the notes after them.", "values": {"surface_energy_J_per_m2": 0.75, "ionisation_energy_eV": 4.24, "electron_affinity_eV": 3.26, "ionisation_energy_hse06_eV": 4.42, "electron_affinity_hse06_eV": 3.07, "gap_at_face_eV": 0.97, "tensile_surface_stress_averaged_over_directions_N_per_m": 0.6, "outer_atoms_move_out_from_slab_middle_A": {"Te": -0.17}}, "structure": {"cell": {"a": 7.423, "b": 11.815, "c": 11.445}, "sites": [["Pr", "4c", 0.0918, 0.25, 0.1602], ["Pr", "4c", 0.2263, 0.25, 0.5304], ["Pr", "8d", 0.147, 0.0502, 0.8898], ["N", "8d", 0.0534, 0.622, 0.9669], ["Te", "4c", 0.4175, 0.25, 0.7732], ["Te", "8d", 0.0661, 0.5788, 0.6354]], "relaxed_in": "r²SCAN+rVV10", "starting_structure": "a calculated one from the Materials Project", "slab": {"atoms": 72, "thickness_A": 22.9, "surface_cell": {"a": 7.42, "b": 11.82, "gamma": 90.0}}}, "ground_state": {"method": "r²SCAN+rVV10", "program": "our DFT code", "energy_above_hull_meV_per_atom": 0, "magnetic_order_without_4f_moments": "none"}, "notes_on_the_results": {"notes": ["Relaxing moves Te atoms by up to 1.0 Å, so the values are of a face that has rearranged, and may no longer end as it was cut.", "The remaining notes are on the crystal's structure and ground state.", "Learned potentials relaxed some other structures of this formula and put them higher, and DFT didn't calculate them, so one may still be lower."]}, "run_times": {"this_property": ["The learned potential PET-OMat, first guess at the structure, which DFT may not use (36 atoms): 14 s on 4 vCPUs (AMD EPYC).", "The learned potential PET-OMat, screening and relaxations of candidate slabs, 3 runs (at most 128 atoms): from 52 s (1 face) to 7.5 min (14 faces) on 16 vCPUs, summing to 9.3 min.", "Our DFT code, r²SCAN+rVV10 relaxation in a fixed cell, 8 runs (cell with vacuum): from 40 s (36 atoms, 6 k-points, 6 steps) to 7.4 min (108 atoms, 6 k-points, 5 steps) on 16 vCPUs (Intel Xeon), summing to 24 min.", "Our DFT code, r²SCAN+rVV10 single point, 15 runs: from 17 s (72 atoms, 3 k-points, cell with vacuum) to 4.4 min (108 atoms, 8 k-points, cell with vacuum) on 16 vCPUs, summing to 25 min.", "Our DFT code, r²SCAN+rVV10 single point with band energies, 6 runs: from 22 s (36 atoms, 16 k-points, bands at 1 k-point) to 8.0 min (108 atoms, 8 k-points, bands at 14 k-points, cell with vacuum) on 16 vCPUs, summing to 25 min.", "Our DFT code, HSE06 single point with band energies (36 atoms, 4 k-points, bands at 1 k-point): 3.4 min on 32 vCPUs (Intel Xeon).", "Our DFT code, HSE06 single point, 3 runs (72 atoms, cell with vacuum): from 57 min (3 k-points) to 2.4 h (4 k-points) on 32 vCPUs (Intel Xeon), summing to 4.7 h.", "Our DFT code, HSE06 single point (36 atoms, 6 k-points, cell with vacuum): 25 min on 16 vCPUs (AMD EPYC).", "Together these used 180 vCPU-hours.", "These runs were for 4 cuts of its faces together."]}}